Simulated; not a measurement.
{"material": "Zr₅Ge₃ on 4H-SiC(000-1)", "family": "contacts to silicon carbide", "design": {"semiconductor": "4H-SiC", "face": "(000-1)", "contact": "Zr5Ge3"}, "name": "Zr₅Ge₃ on 4H-SiC(000-1)", "semiconductor": "4H-SiC", "semiconductor_face": "(000-1)", "contact": "Zr5Ge3", "contact_structure": "Mn₅Si₃ type", "contact_space_group": "P6_3/mcm", "spin": "none, so any magnetic order is left out", "terminating_element": null, "segregated_element": null, "method": "Periodic cells of alternating semiconductor and contact, each with two interfaces and its own orientation of the contact, which takes the strain. The learned potential PET-MAD chose each cell's endings and arrangement. Our DFT code then relaxed all but the semiconductor's middle in r²SCAN (PAW, 480 eV). A barrier joins r²SCAN's Fermi level to the bulk's HSE06 band edges through the electrostatic potential in that middle, with spin–orbit coupling in the valence edge. It is the named face's, and the interface energy is the mean of that face's and the opposite one's. The interface energy is against the bulk semiconductor and the strained contact, whose strain energy is the learned potential's, at the chemical potentials given, which are in the middle of any range that is left free, and against the pure element for any added atoms. That with no reservoir has each cell at the potentials that favour it least, of those that the two crystals allow. A relaxation has settled once its forces are under 0.12 eV/Å and the next step promises under 0.03 eV, or once they are under 0.35 eV/Å and two steps have gained under 0.03 eV.", "check_against_measurements": {"summary": "This method failed its comparison with measurements on such contacts. Against 8 published barriers of cleanly laid or reacted contacts on bare 6H-SiC, it was 0.39 eV off (root mean square), and 0.18 eV too high on average. Seven more, on oxygen-covered 3C-SiC, were 0.71 eV too low. Over all 15, the difference between two contacts was 0.51 eV off, which is worse than the 0.41 eV of predicting none, and had the right sign in only 12 of 23 pairs that differ by 0.2 eV or more. Most compounds, and interface energies, are unchecked. The calculated gaps are 0.11 to 0.14 eV under the measured ones in Hara's thesis (Kyoto University). So these values are this method's, and aren't known to be a real contact's.", "properties": {}}, "notes": ["with one cell, the barrier is that of the arrangement found, and another search could give a different one", "on this polar face the barrier is rough, as the potential's slope in the semiconductor's middle is followed in a straight line to the face", "every interface is clean and at 0 K; the search lets the outer 3 to 4 Å of each crystal mix, which for a reactive metal can take up most or all of the contact, as that may be only 11 Å thick", "the search is short and can miss the lowest arrangement, and the barriers have no image lowering or band bending", "the k-mesh is shifted to leave out the zone's centre, so states at a band's very edge aren't sampled; a negative barrier means that the Fermi level lies in the band, and its size is rough", "VASP supplied the band edges' small steps from the k-mesh to the true extrema, and the spin–orbit shift", "the search could add or remove outer atoms, so the element that meets the contact needn't be the one that usually ends this face"], "electron_barrier_eV": 1.19, "hole_barrier_eV": 1.95, "hse06_band_gap_eV": 3.14, "interface_energy_J_per_m2": 1.8, "interface_energy_with_no_reservoir_J_per_m2": 1.88, "values_are": "means over the cells", "cells_without_a_result": 0, "barrier_standard_error_eV": 0.27, "barrier_standard_error_is": "from the 0.27 eV by which such a contact's cells usually scatter", "chemical_potentials_against_the_elements_eV": {"Si": -0.36, "C": -0.36, "Zr": -0.71, "Ge": -1.18}, "cells": [{"contact_face": "(0001)", "contact_strains_percent": [0.7, 0.7], "area_angstrom2": 57.4, "formula": "C63Ge14Si64Zr23", "electron_barrier_eV": 1.19, "hole_barrier_eV": 1.95, "interface_energy_J_per_m2": 1.8, "rough_electron_barrier_at_the_opposite_face_eV": 1.0, "k_mesh": [4, 4, 1], "largest_force_eV_per_angstrom": 0.068, "relaxation_settled": true, "thickest_mixed_layer_angstrom": 0.1, "contact_atoms": 37, "contact_atoms_over_3.6_angstrom_from_the_semiconductors": 21, "structure_from_the_learned_potential": {"lattice_angstrom": [[6.152, 5.327, 0.0], [-7.689, 2.664, 0.0], [4.616, 0.908, 35.804]], "species": ["Zr", "Zr", "Zr", "Ge", "Ge", "Ge", "Zr", "Zr", "Ge", "Ge", "Si", "Zr", "Zr", "Zr", "Si", "Si", "Si", "Si", "Si", "Si", "Si", "C", "C", "C", "C", "C", "C", "C", "Si", "Si", "Si", "Si", "Si", "Si", "Si", "C", "C", "C", "C", "C", "C", "C", "Si", "Si", "Si", "Si", "Si", "Si", "Si", "C", "C", "C", "C", "C", "C", "C", "Si", "Si", "Si", "Si", "Si", "Si", "Si", "C", "C", "C", "C", "C", "C", "C", "Si", "Si", "Si", "Si", "Si", "Si", "Si", "C", "C", "C", "C", "C", "C", "C", "Si", "Si", "Si", "Si", "Si", "Si", "Si", "C", "C", "C", "C", "C", "C", "C", "Si", "Si", "Si", "Si", "Si", "Si", "Si", "C", "C", "C", "C", "C", "C", "C", "Si", "Si", "Si", "Si", "Si", "Si", "Si", "C", "C", "C", "C", "C", "C", "C", "Si", "Si", "Si", "Si", "Si", "Si", "Si", "C", "C", "C", "C", "C", "C", "C", "Zr", "Zr", "Zr", "Ge", "Ge", "Ge", "Zr", "Zr", "Ge", "Ge", "Ge", "Zr", "Zr", "Zr", "Zr", "Zr", "Ge", "Ge", "Ge", "Zr", "Zr", "Zr", "Zr", "Zr"], "cartesian_positions_angstrom": [[-3.069, 1.28, -15.311], [-1.951, 4.642, -15.307], [0.42, 1.99, -15.275], [5.253, 4.852, -15.238], [0.838, 4.747, -15.238], [-4.56, 3.641, -15.225], [3.059, 3.502, -13.832], [0.007, 7.1, -13.42], [2.271, 5.817, -12.676], [-2.214, 5.76, -12.675], [1.464, 1.665, -12.657], [-1.187, 0.713, -12.57], [-3.4, 3.334, -12.568], [-0.005, 3.902, -12.556], [-1.538, 2.664, -10.473], [1.551, 2.632, -10.395], [-3.048, 5.352, -10.38], [3.045, 5.341, -10.378], [-4.697, 2.628, -10.359], [0.007, 5.412, -10.352], [-1.46, 7.95, -10.353], [0.0, 3.569, -9.858], [-3.093, 3.54, -9.858], [-1.517, 0.883, -9.855], [3.078, 3.554, -9.799], [-1.534, 6.214, -9.677], [1.541, 6.222, -9.676], [-6.155, 3.561, -9.674], [-0.001, 3.564, -7.913], [-3.083, 3.547, -7.911], [-1.526, 0.888, -7.909], [3.077, 3.554, -7.881], [1.54, 6.216, -7.822], [-1.539, 6.218, -7.822], [-6.149, 3.558, -7.822], [-1.543, 4.427, -7.273], [-3.06, 1.781, -7.27], [-0.009, 1.791, -7.27], [1.534, 4.428, -7.257], [4.605, 4.453, -7.256], [-4.598, 4.445, -7.255], [0.0, 7.106, -7.217], [-0.005, 1.784, -5.359], [1.535, 4.433, -5.353], [-4.604, 4.444, -5.352], [4.609, 4.448, -5.352], [-3.068, 1.78, -5.358], [-1.539, 4.433, -5.36], [0.0, 7.105, -5.333], [-6.151, 3.56, -4.727], [3.076, 3.554, -4.724], [-3.074, 3.551, -4.724], [-1.543, 6.212, -4.727], [-1.537, 0.893, -4.724], [-0.003, 3.553, -4.724], [1.544, 6.213, -4.727], [-6.152, 3.552, -2.832], [3.076, 3.552, -2.832], [-3.076, 3.552, -2.832], [-1.538, 6.215, -2.832], [-1.538, 0.888, -2.832], [0.0, 3.552, -2.832], [1.538, 6.215, -2.832], [-4.614, 2.664, -2.209], [-3.076, 5.327, -2.209], [-1.538, 2.664, -2.209], [0.0, 5.327, -2.209], [0.0, 0.0, -2.209], [1.538, 2.664, -2.209], [3.076, 5.327, -2.209], [-4.614, 2.664, -0.315], [-3.076, 5.327, -0.315], [-1.538, 2.664, -0.315], [0.0, 5.327, -0.315], [0.0, 0.0, -0.315], [1.538, 2.664, -0.315], [3.076, 5.327, -0.315], [-6.152, 3.552, 0.315], [3.076, 3.552, 0.315], [-3.076, 3.552, 0.315], [-1.538, 6.215, 0.315], [-1.538, 0.888, 0.315], [0.0, 3.552, 0.315], [1.538, 6.215, 0.315], [-6.152, 3.552, 2.203], [3.076, 3.552, 2.203], [-3.076, 3.552, 2.203], [-1.538, 6.215, 2.203], [-1.538, 0.888, 2.203], [0.0, 3.552, 2.203], [1.538, 6.215, 2.203], [0.0, 1.776, 2.826], [1.538, 4.44, 2.826], [-4.614, 4.44, 2.826], [4.614, 4.44, 2.826], [-3.076, 1.776, 2.826], [-1.538, 4.44, 2.826], [0.0, 7.103, 2.826], [0.001, 1.777, 4.723], [1.538, 4.442, 4.718], [-4.616, 4.437, 4.718], [4.616, 4.438, 4.718], [-3.077, 1.773, 4.723], [-1.54, 4.44, 4.723], [-0.001, 7.103, 4.724], [-6.152, 3.551, 5.361], [3.076, 3.55, 5.343], [-3.081, 3.55, 5.353], [-1.538, 6.215, 5.361], [-1.535, 0.883, 5.353], [0.002, 3.556, 5.353], [1.536, 6.214, 5.36], [3.075, 3.549, 7.22], [1.533, 6.208, 7.249], [-1.541, 6.218, 7.25], [-6.146, 3.548, 7.25], [0.002, 3.558, 7.237], [-1.532, 0.876, 7.237], [-3.086, 3.546, 7.236], [1.546, 2.672, 7.859], [-3.091, 5.325, 7.86], [3.08, 5.311, 7.86], [-1.539, 2.659, 7.825], [-4.616, 2.651, 7.887], [-0.008, 5.33, 7.887], [-7.68, 2.664, 7.887], [1.542, 2.675, 9.75], [-3.089, 5.321, 9.751], [3.086, 5.314, 9.75], [-4.598, 2.615, 9.794], [-0.047, 5.334, 9.795], [-7.656, 2.697, 9.794], [-1.537, 2.661, 9.69], [-0.026, 3.532, 10.378], [-3.047, 3.534, 10.378], [-1.539, 0.916, 10.377], [-6.099, 3.592, 10.412], [1.549, 6.146, 10.411], [-1.6, 6.236, 10.412], [3.076, 3.548, 10.523], [4.586, 4.819, 12.245], [-4.263, 4.27, 12.248], [1.22, 4.218, 12.249], [-3.867, 1.35, 12.367], [0.762, 1.298, 12.375], [-1.503, 5.33, 12.376], [-1.538, 2.658, 12.426], [0.004, 7.101, 13.678], [0.069, 4.559, 14.954], [-0.697, 0.323, 14.95], [-3.982, 3.103, 14.955], [2.675, 5.541, 15.006], [-2.685, 5.566, 15.011], [1.554, 2.208, 15.009], [-1.535, 2.66, 16.213], [-0.001, 7.099, 16.409], [-3.644, 1.323, 17.742], [0.674, 1.504, 17.742], [-1.641, 5.154, 17.751], [4.653, 4.906, 17.748], [-4.227, 4.17, 17.75], [1.109, 4.236, 17.747], [-1.537, 2.656, 19.203], [0.004, 7.102, 19.137]]}, "structure_relaxed_in_r2scan": {"lattice_angstrom": [[6.152, 5.327, 0.0], [-7.689, 2.664, 0.0], [4.639, 0.916, 35.892]], "species": ["Zr", "Zr", "Zr", "Ge", "Ge", "Ge", "Zr", "Zr", "Ge", "Ge", "Si", "Zr", "Zr", "Zr", "Si", "Si", "Si", "Si", "Si", "Si", "Si", "C", "C", "C", "C", "C", "C", "C", "Si", "Si", "Si", "Si", "Si", "Si", "Si", "C", "C", "C", "C", "C", "C", "C", "Si", "Si", "Si", "Si", "Si", "Si", "Si", "C", "C", "C", "C", "C", "C", "C", "Si", "Si", "Si", "Si", "Si", "Si", "Si", "C", "C", "C", "C", "C", "C", "C", "Si", "Si", "Si", "Si", "Si", "Si", "Si", "C", "C", "C", "C", "C", "C", "C", "Si", "Si", "Si", "Si", "Si", "Si", "Si", "C", "C", "C", "C", "C", "C", "C", "Si", "Si", "Si", "Si", "Si", "Si", "Si", "C", "C", "C", "C", "C", "C", "C", "Si", "Si", "Si", "Si", "Si", "Si", "Si", "C", "C", "C", "C", "C", "C", "C", "Si", "Si", "Si", "Si", "Si", "Si", "Si", "C", "C", "C", "C", "C", "C", "C", "Zr", "Zr", "Zr", "Ge", "Ge", "Ge", "Zr", "Zr", "Ge", "Ge", "Ge", "Zr", "Zr", "Zr", "Zr", "Zr", "Ge", "Ge", "Ge", "Zr", "Zr", "Zr", "Zr", "Zr"], "cartesian_positions_angstrom": [[-3.12, 1.226, -15.334], [-1.997, 4.608, -15.298], [0.385, 1.966, -15.282], [5.221, 4.821, -15.309], [0.784, 4.727, -15.3], [-4.588, 3.616, -15.299], [3.023, 3.497, -13.883], [-0.026, 7.063, -13.573], [2.25, 5.825, -12.691], [-2.24, 5.763, -12.695], [1.473, 1.627, -12.693], [-1.16, 0.708, -12.606], [-3.439, 3.292, -12.627], [-0.036, 3.902, -12.586], [-1.548, 2.654, -10.484], [1.548, 2.592, -10.416], [-3.028, 5.362, -10.383], [3.011, 5.343, -10.385], [-4.678, 2.624, -10.374], [-0.011, 5.404, -10.382], [-1.47, 7.959, -10.381], [0.006, 3.555, -9.85], [-3.088, 3.554, -9.824], [-1.542, 0.87, -9.83], [3.072, 3.544, -9.819], [-1.53, 6.224, -9.677], [1.521, 6.219, -9.678], [-6.152, 3.538, -9.677], [-0.0, 3.556, -7.913], [-3.082, 3.547, -7.899], [-1.534, 0.882, -7.903], [3.074, 3.549, -7.894], [1.528, 6.214, -7.829], [-1.534, 6.221, -7.83], [-6.15, 3.547, -7.83], [-1.54, 4.428, -7.265], [-3.068, 1.776, -7.261], [-0.01, 1.783, -7.264], [1.534, 4.425, -7.255], [4.602, 4.444, -7.253], [-4.604, 4.443, -7.25], [-0.001, 7.104, -7.204], [-0.006, 1.78, -5.359], [1.536, 4.43, -5.356], [-4.607, 4.443, -5.354], [4.607, 4.444, -5.355], [-3.07, 1.778, -5.358], [-1.538, 4.432, -5.36], [-0.001, 7.103, -5.332], [-6.152, 3.557, -4.723], [3.075, 3.552, -4.721], [-3.075, 3.55, -4.723], [-1.544, 6.211, -4.723], [-1.537, 0.89, -4.723], [-0.003, 3.551, -4.722], [1.542, 6.211, -4.723], [-6.152, 3.552, -2.832], [3.076, 3.552, -2.832], [-3.076, 3.552, -2.832], [-1.538, 6.215, -2.832], [-1.538, 0.888, -2.832], [0.0, 3.552, -2.832], [1.538, 6.215, -2.832], [-4.614, 2.664, -2.209], [-3.076, 5.327, -2.209], [-1.538, 2.664, -2.209], [0.0, 5.327, -2.209], [0.0, 0.0, -2.209], [1.538, 2.664, -2.209], [3.076, 5.327, -2.209], [-4.614, 2.664, -0.315], [-3.076, 5.327, -0.315], [-1.538, 2.664, -0.315], [0.0, 5.327, -0.315], [0.0, 0.0, -0.315], [1.538, 2.664, -0.315], [3.076, 5.327, -0.315], [-6.152, 3.552, 0.315], [3.076, 3.552, 0.315], [-3.076, 3.552, 0.315], [-1.538, 6.215, 0.315], [-1.538, 0.888, 0.315], [0.0, 3.552, 0.315], [1.538, 6.215, 0.315], [-6.152, 3.552, 2.203], [3.076, 3.552, 2.203], [-3.076, 3.552, 2.203], [-1.538, 6.215, 2.203], [-1.538, 0.888, 2.203], [0.0, 3.552, 2.203], [1.538, 6.215, 2.203], [0.0, 1.776, 2.826], [1.538, 4.44, 2.826], [-4.614, 4.44, 2.826], [4.614, 4.44, 2.826], [-3.076, 1.776, 2.826], [-1.538, 4.44, 2.826], [0.0, 7.103, 2.826], [0.0, 1.778, 4.724], [1.539, 4.442, 4.719], [-4.615, 4.44, 4.718], [4.616, 4.438, 4.719], [-3.075, 1.776, 4.724], [-1.539, 4.44, 4.724], [0.0, 7.105, 4.725], [-6.152, 3.554, 5.359], [3.076, 3.552, 5.344], [-3.081, 3.553, 5.353], [-1.537, 6.215, 5.36], [-1.535, 0.883, 5.353], [0.004, 3.558, 5.353], [1.538, 6.216, 5.359], [3.076, 3.553, 7.228], [1.536, 6.213, 7.252], [-1.539, 6.22, 7.254], [-6.148, 3.552, 7.253], [0.008, 3.562, 7.241], [-1.534, 0.878, 7.241], [-3.088, 3.555, 7.241], [1.548, 2.674, 7.864], [-3.089, 5.333, 7.864], [3.079, 5.316, 7.864], [-1.538, 2.666, 7.817], [-4.619, 2.657, 7.886], [-0.003, 5.336, 7.888], [-7.68, 2.665, 7.885], [1.539, 2.672, 9.765], [-3.084, 5.326, 9.766], [3.085, 5.323, 9.765], [-4.6, 2.628, 9.798], [-0.041, 5.334, 9.8], [-7.667, 2.696, 9.797], [-1.54, 2.663, 9.674], [-0.029, 3.532, 10.374], [-3.047, 3.539, 10.372], [-1.541, 0.922, 10.369], [-6.119, 3.59, 10.42], [1.556, 6.168, 10.422], [-1.588, 6.228, 10.417], [3.074, 3.553, 10.518], [4.575, 4.863, 12.291], [-4.231, 4.266, 12.283], [1.19, 4.19, 12.282], [-3.894, 1.358, 12.405], [0.765, 1.277, 12.411], [-1.505, 5.348, 12.41], [-1.542, 2.661, 12.349], [-0.006, 7.092, 13.75], [0.05, 4.528, 15.004], [-0.725, 0.301, 15.014], [-3.988, 3.084, 15.02], [2.651, 5.517, 15.016], [-2.669, 5.536, 15.046], [1.542, 2.186, 15.043], [-1.551, 2.635, 16.264], [-0.028, 7.082, 16.456], [-3.665, 1.326, 17.802], [0.656, 1.484, 17.801], [-1.661, 5.123, 17.808], [4.625, 4.875, 17.796], [-4.258, 4.19, 17.801], [1.114, 4.215, 17.798], [-1.54, 2.634, 19.248], [-0.029, 7.077, 19.198]]}}], "notes_on_the_results": {"notes": ["the search could add or remove atoms at the chemical potentials given, as if from a reservoir, and the interface energy includes what that gained; had the two crystals been their only source, with pure elements left over, the same cells would give 1.88 J/m², or less if those elements reacted in turn"]}, "run_times": ["structure search with the learned potential PET-MAD (164 atoms): 718 s on 16 vCPUs (AMD EPYC).", "r²SCAN relaxation in our DFT code (164 atoms): 184 s on 16 vCPUs (AMD EPYC).", "r²SCAN single point in our DFT code (164 atoms): 393 s on 16 vCPUs (AMD EPYC)."]}